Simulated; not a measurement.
{"formula": "SrMg4Sn2", "space_group": "P4_2/mnm", "property": "Bader charges", "method": {"name": "r²SCAN, with Bader's analysis of the density", "program": "our DFT code", "known_error": "In our tests on over 100 crystals, our DFT code's and VASP's mean charges of an element differed by 0.01 e in the median, and by about 0.3 e at most, in perchlorates, where our DFT code's match a calculation with all the electrons."}, "notes": ["A Bader charge is not an oxidation state: in a salt it's usually smaller, and in an alloy it also counts how the atoms share the space.", "Our own script averages the atoms' charges, and gives any maximum of the density on a bond between two like atoms of a non-metal or metalloid to those atoms.", "Electrons between the atoms, as in an electride, count as an atom's unless the density has a maximum there.", "The values leave out spin–orbit coupling."], "values": {"mean_charges_e": {"Sr": 1.38, "Mg": 1.13, "Sn": -2.94}, "mean_basin_volumes_Å3": {"Sr": 21.9, "Mg": 11.8, "Sn": 57.5}}, "structure": {"cell": {"a": 8.939, "c": 4.61}, "sites": [["Sr", "2a", 0, 0, 0], ["Mg", "8i", 0.1566, 0.5888, 0], ["Sn", "4f", 0.2862, 0.2862, 0]], "relaxed_in": "r²SCAN", "starting_structure": "a calculated one from the Alexandria database"}, "ground_state": {"method": "r²SCAN", "program": "our DFT code", "energy_above_hull_meV_per_atom": 17, "magnetic_order": "none"}, "run_times": {"this_property": ["Our DFT code, r²SCAN single point with Bader charges (14 atoms, 224 k-points): 39 s on 4 vCPUs (AMD EPYC)."]}}